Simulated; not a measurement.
{"formula": "BiB2O4F", "space_group": "P3_2", "property": "point defect", "of": {"defect": "B vacancy", "site": ["B", "3a", 0.017, 0.3965, 0.4506]}, "method": {"name": "r²SCAN supercell at one k-point, searched from several starting structures in PBEsol, corrected for its size, and set against HSE06's band edges", "program": "VASP 6.6.1, with our DFT code for the band edges and the permittivity, and pydefect 0.10.1 for the correction", "known_error": "This sort of defect wasn't checked systematically, but donors' levels deeper than 0.1 eV were 0.4 eV from measured ones on average, and anion vacancies' 0.6 eV; formation energies were 0.5 eV off for Schottky and Frenkel pairs, nearly all in halides, and a like calculation of neutral oxygen vacancies was 0.8 eV off."}, "notes": ["The remaining notes are on the crystal's structure and ground state.", "With spin–orbit coupling a gap in r²SCAN is usually too narrow, so it needn't be nearer the real one than the gap without."], "caution": "Some of these results are doubtful; see the notes after them.", "values": {"host_band_gap_eV": 5.95, "stable_charges": [3, 2, 1, -1, -2, -3], "further_charges_may_be_stable": true, "transition_levels": [{"charges": "+3/+2", "above_valence_band_eV": 0.03, "below_conduction_band_eV": 5.92}, {"charges": "+2/+1", "above_valence_band_eV": 1.25, "below_conduction_band_eV": 4.71}, {"charges": "+1/-1", "above_valence_band_eV": 1.96, "below_conduction_band_eV": 3.99}, {"charges": "-1/-2", "above_valence_band_eV": 2.08, "below_conduction_band_eV": 3.87}, {"charges": "-2/-3", "above_valence_band_eV": 2.15, "below_conduction_band_eV": 3.8}], "formation_energy_with_fermi_level_at_valence_band_top_eV": {"+3": 1.57, "+2": 1.6, "+1": 2.85, "0": 4.89, "-1": 6.77, "-2": 8.85, "-3": 11.0}, "formation_energy_with_fermi_level_in_mid_gap_eV": 2.07, "growth_for_these_energies": {"favours_the_defect": "most", "chemical_potentials_from_elements_at_0_K_eV": {"B": -4.92}, "in_equilibrium_with": ["O₂ gas at 1000 K and 1 bar", "solid BiOF from the Materials Project"]}, "opposite_growth": {"chemical_potentials_from_elements_at_0_K_eV": {"B": -2.22}, "in_equilibrium_with": ["elemental Bi", "solid BiF₃ from the Materials Project", "solid B₂O₃ from the Materials Project"], "adds_to_formation_energy_eV": 2.7}, "unpaired_electrons": {"+3": 0, "+2": 1, "+1": 2, "-1": 0, "-2": 1, "-3": 0}, "capture_of_a_carrier": {"charge_before": -2, "captures": "electron", "zero_phonon_line_eV": 3.8, "relaxation_energy_eV": 1.41, "mean_phonon_energy_meV": 53, "huang_rhys_factor": 26.6, "classical_barrier_to_nonradiative_capture_eV": 1.01, "emission_peak_if_radiative_eV": 2.39, "emission_width_at_300_K_eV": 0.73}}, "structure": {"cell": {"a": 6.722, "c": 6.47}, "sites": [["Bi", "3a", 0.0393, 0.4331, 0], ["B", "3a", 0.017, 0.3965, 0.4506], ["B", "3a", 0.0237, 0.9035, 0.0018], ["O", "3a", 0.0375, 0.0946, 0.886], ["O", "3a", 0.149, 0.5914, 0.3149], ["O", "3a", 0.1529, 0.3528, 0.6007], ["O", "3a", 0.3108, 0.1089, 0.6404], ["F", "3a", 0.5763, 0.1445, 0.9025]], "relaxed_in": "r²SCAN", "starting_structure": "a measured one from the Crystallography Open Database"}, "ground_state": {"method": "r²SCAN", "program": "our DFT code", "energy_above_hull_meV_per_atom": 0, "magnetic_order": "none"}, "notes_on_the_results": {"notes": ["Charges from +3 to −3 were calculated, in a supercell of 72 atoms whose images lie 9.3 Å apart. There, at one mean-value k-point, away from Γ, VASP relaxed 58 defect structures with PBEsol, and then, with r²SCAN, the best at each charge that the defect held. A relaxation stops, often at its first step in the second functional, once it is predicted to gain under 4 meV more in the first or 8 meV in the second, and that gain is counted. One that runs out of steps may have up to 50 meV left. The size correction (after Kumagai and Oba) uses a static permittivity of 12.3 to 14.9 by axis. Of two sites it is on the one that is lowest at a charge of −3, by 0.40 eV in PBEsol. Its other charges were started only there, and on another site its levels may differ.", "Aligned by the mean electrostatic potential, HSE06's valence-band top lies 0.77 eV below r²SCAN's, and its conduction-band bottom 0.26 eV above r²SCAN's, whose gap is 4.92 eV with the supercell's settings. These values leave out spin–orbit coupling, which narrows the ground state's gap by 0.91 eV. Unless it is said below, a deep level stays put while those edges move, so its depth changes by that edge's shift.", "The level (+1/−1) takes more than one electron at once, but there the charge 0 lies 0.08 eV higher, so near that a negative U isn't shown.", "At a charge of −3, its nearest F (at first 1.44 Å away) moves about 0.6 Å outwards, and its 3 nearest O (at first 1.46 Å away) move by 0.1 to 0.4 Å outwards. At a charge of −2, with one unpaired electron and 74% of the atoms' spin on one O, its nearest F (at first 1.44 Å away) moves about 0.65 Å outwards, and its 3 nearest O (at first 1.46 Å away) move about 0.2 Å outwards. At a charge of −1, one Bi atom nearby moves 1.1 Å towards the site, and then has 1 F at 2.16 Å and 5 O at 2.22 to 2.71 Å, and two O have formed a bond of 1.48 Å. At a charge of +1, with two unpaired electrons and 94% of the atoms' spin on two O, its nearest F (at first 1.44 Å away) moves about 0.6 Å outwards, and its 3 nearest O (at first 1.46 Å away) move by up to 0.2 Å outwards and 0.6 Å inwards, and two O have formed a bond of 1.23 Å. At a charge of +2, with one unpaired electron and 82% of the atoms' spin on two O, one O atom nearby moves 1.1 Å towards the site, and then has 2 O at 1.29 to 1.43 Å.", "At a charge of −2 the defect can capture an electron from the conduction-band bottom, which frees 3.80 eV. The atoms then move, by 4.1 amu^½ Å in mass-weighted distance, and give 1.41 eV to phonons, so the emission peaks at 2.39 eV. Of that relaxation, 0.43 eV is the correction for the cell's size, mostly for the ions' polarisation beyond it. The motion and its forces are only those within the cell. By the forces that set off that motion, the phonons' mean energy is 53 meV, and so the Huang–Rhys factor is 27. That makes the band 0.64 eV wide at half its height in the cold, and 0.73 eV at 300 K. The two states' parabolas cross 1.0 eV up, which is the classical barrier to capture without light. Any error in HSE06's gap passes into these energies. Stiff modes rule the phonons' mean energy, so the Huang–Rhys factor is a lower bound. The electron is taken from its band's edge, though by this method it first traps itself in this crystal, by 1.07 eV, which would lower the zero-phonon line by as much. In our tests in GaN, this method's emission peaks were 0.15 to 0.9 eV too low.", "At a charge of −1 or above, the vacancy's holes can bond the anions around it in many ways. So further starting structures brought those anions together, or moved one towards the empty site. The most promising new structures, if any, were also relaxed in r²SCAN, and count where it finds them clearly lower. A still lower one isn't ruled out. That near the valence-band top, and at so high a charge, (+3/+2) may not lie in the gap at all, given the error of the correction for the cell's size.", "F₂ and O₂ are taken as no richer than at 1000 K and 1 bar, and all else is at 0 K. With the Fermi level less than 2.28 eV below the conduction-band bottom its energy is below zero, so it would form until it had pushed the Fermi level back.", "The level (+3/+2) lies inside r²SCAN's own valence band, and would leave the gap if it moved with that edge to HSE06's. By this method, the last hole at a charge of +3 is bound hardly more deeply, if at all, than one that traps itself in the perfect crystal, which gains 0.90 eV with its self-interaction avoided. So it may belong or pass to the host, and that charge may not be stable. The charge −2 is stable by only 0.03 eV, which is within this method's error, so it may not be stable at all. Its structure at a charge of +3 isn't described here, and may differ by bonds that are broken or made. Each charge's spin was chosen at a k-point that splits degenerate levels, and in PBEsol unless another came close there, so a higher one may be the true one. Only the nearest neighbours are listed, so longer bonds may be left out. In such a compound of Bi, HSE06's gap may be too wide as well as too narrow, and the levels' depths err with it. The edges' error also passes into the formation energies of charged states, and of those with a shallow or localised carrier.", "The remaining notes are on the crystal's structure and ground state.", "Without spin–orbit coupling, a wide gap in r²SCAN of an oxide of Bi is typically within about 10% of the measured edge of absorption."]}, "run_times": {"this_property": ["Our DFT code, r²SCAN single point (24 atoms, 4×4×4 k-mesh): 18 s on 4 vCPUs (AMD EPYC).", "Our DFT code, HSE06 single point with band energies (24 atoms, 3×3×3 k-mesh, bands at 4 k-points): 93 s on 16 vCPUs (AMD EPYC).", "Our DFT code, r²SCAN single point with band energies (24 atoms, 96 k-points, bands at 4 k-points): 23 s on 4 vCPUs (AMD EPYC).", "Our DFT code, r²SCAN DFPT Γ-point phonons, permittivity and Born charges with their ground state (24 atoms, 4×4×4 k-mesh, further k-points of its own for the field's response): 48 s on 16 vCPUs (AMD EPYC).", "pydefect, finite-size charge corrections, 67 runs: 2 to 3 s each on 4 vCPUs, summing to 2.6 min.", "Its runs, timed or not, include those on the perfect crystal, and any on an element, but not those behind its hull of competing phases."]}}